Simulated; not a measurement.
{"formula": "SrGa2As2", "space_group": "P2/m", "property": "Seebeck coefficient against doping and temperature", "of": {"carriers": "holes"}, "method": {"name": "Boltzmann equation at a constant relaxation time, on HSE06's bands with spin–orbit coupling, as our own script fitted them to its levels and r²SCAN's", "program": "The DFT code and BoltzTraP2 26.3.1", "known_error": "In our tests on 16 doped crystals with gaps under 1 eV in r²SCAN, it missed 66 measured coefficients by 20 μV/K in the median, and nine in ten by under 70. Our checks add no k-points between the lines that a note describes, so a value can occasionally be off by several times what they show, above all where many bands cross near an edge, as in a supercell."}, "notes": ["Each mass is that of one parabolic band with as many holes and the same conductivity or Seebeck coefficient. Those are of the holes alone, and count the undoped crystal's own among them.", "The values without an axis are for grains of all orientations side by side. In so low a symmetry the axes are the conductivity's principal ones, which are found anew at each doping and temperature.", "While one sign of carrier conducts, the coefficient depends on how the relaxation time changes with energy, and not on its length. The second set of values has scattering in proportion to the density of states, which in doped crystals missed measurements by more, nearly always falling short, and sometimes had the wrong sign.", "The highest power factor is sought among the dopings of 10¹⁷ to 10²¹ per cm³ that give the coefficient the carriers' own sign, and leave the Fermi level within 0.5 eV of the gap.", "Doping only moves the Fermi level in the static crystal's bands, which is crude at 10²¹ per cm³. Phonon drag and polarons are left out, and whether the crystal can be so doped or so heated isn't calculated."], "caution": "Some of these results are doubtful; see the notes after them.", "structure": {"cell": {"a": 9.621, "b": 4.056, "c": 12.559, "beta": 95.84}, "sites": [["Sr", "1a", 0, 0, 0], ["Sr", "1g", 0.5, 0, 0.5], ["Sr", "2n", 0.2011, 0.5, 0.2758], ["Ga", "2m", 0.1077, 0, 0.5633], ["Ga", "2m", 0.4, 0, 0.0533], ["Ga", "2n", 0.196, 0.5, 0.8238], ["Ga", "2n", 0.3932, 0.5, 0.7198], ["As", "2m", 0.0522, 0, 0.7576], ["As", "2m", 0.4504, 0, 0.2536], ["As", "2n", 0.244, 0.5, 0.0236], ["As", "2n", 0.2594, 0.5, 0.5343]], "relaxed_in": "r²SCAN", "starting_structure": "a calculated one from the Materials Project"}, "values": {"net_doping_per_cm3": [1e+18, 1e+19, 1e+20, 1e+21], "seebeck_coefficient_microvolt_per_K": {"300 K": [406, 219, 73, null], "600 K": [499, 303, 123, null], "900 K": [485, 349, 161, null]}, "seebeck_coefficient_with_scattering_by_density_of_states_microvolt_per_K": {"300 K": [342, 158, 59, null], "600 K": [448, 256, 98, null], "900 K": [361, 306, 127, null]}, "seebeck_coefficient_by_axis_microvolt_per_K": {"best conducting": {"300 K": [403, 215, 69, null], "600 K": [493, 297, 116, null], "900 K": [516, 340, 150, null]}, "second": {"300 K": [430, 241, 85, null], "600 K": [522, 325, 138, null], "900 K": [443, 367, 176, null]}, "third": {"300 K": [370, 179, 57, null], "600 K": [470, 277, 130, null], "900 K": [365, 363, 208, null]}}, "conductivity_over_relaxation_time_1e18_per_ohm_m_s": {"300 K": [0.074, 0.71, 5.9, null], "600 K": [0.063, 0.62, 5.6, null], "900 K": [0.061, 0.57, 5.2, null]}, "conductivity_over_relaxation_time_by_axis_1e18_per_ohm_m_s": {"best conducting": {"300 K": [0.16, 1.5, 12, null], "600 K": [0.13, 1.3, 11, null], "900 K": [0.12, 1.1, 10, null]}, "second": {"300 K": [0.048, 0.48, 5.1, null], "600 K": [0.05, 0.5, 5.0, null], "900 K": [0.055, 0.49, 4.9, null]}, "third": {"300 K": [0.016, 0.14, 0.66, null], "600 K": [0.01, 0.095, 0.7, null], "900 K": [0.01, 0.084, 0.76, null]}}, "undoped_seebeck_coefficient_microvolt_per_K": {"600 K": -293, "900 K": -177}, "undoped_seebeck_coefficient_with_scattering_by_density_of_states_microvolt_per_K": {"600 K": -614, "900 K": -342}, "undoped_seebeck_coefficient_by_axis_microvolt_per_K": {"best conducting": {"600 K": -559, "900 K": -398}, "second": {"600 K": 94, "900 K": 186}, "third": {"600 K": -539, "900 K": -454}}, "undoped_conductivity_over_relaxation_time_1e18_per_ohm_m_s": {"600 K": 0.0009, "900 K": 0.025}, "undoped_conductivity_over_relaxation_time_by_axis_1e18_per_ohm_m_s": {"best conducting": {"600 K": 0.0012, "900 K": 0.037}, "second": {"600 K": 0.0011, "900 K": 0.03}, "third": {"600 K": 0.00036, "900 K": 0.0096}}, "undoped_carriers_of_each_sign_per_cm3": {"600 K": 4500000000000000.0, "900 K": 1.7e+17}, "fermi_level_below_the_valence_band_top_eV": {"300 K": [-0.06, 0.01, 0.13, null], "600 K": [-0.17, -0.05, 0.11, null], "900 K": [-0.31, -0.13, 0.09, null]}, "conductivity_mass_in_electron_masses": {"300 K": [0.38, 0.39, 0.48, null], "600 K": [0.44, 0.45, 0.5, null], "900 K": [0.49, 0.5, 0.54, null]}, "seebeck_mass_in_electron_masses": {"300 K": [0.51, 0.52, 0.54, null], "600 K": [0.52, 0.52, 0.5, null], "900 K": [0.5, 0.5, 0.48, null]}, "highest_power_factor_over_relaxation_time_1e10_W_per_m_K2_s": {"300 K": 4.1, "600 K": 9.0, "900 K": 13}, "doping_at_that_power_factor_per_cm3": {"300 K": 3e+19, "600 K": 6e+19, "900 K": 9e+19}, "seebeck_coefficient_at_that_power_factor_microvolt_per_K": {"300 K": 134, "600 K": 163, "900 K": 167}, "gap_of_these_bands_eV": 0.83}, "ground_state": {"method": "r²SCAN", "program": "dft", "energy_above_hull_meV_per_atom": 0, "magnetic_order": "none"}, "notes_on_the_results": {"notes": ["The bands are r²SCAN's, corrected by a fit to HSE06's own levels at 35 k-points. Near the edges the fit misses a point that is left out of it by about 6 meV, on average.", "The bands have a gap of 0.83 eV, against a gap of 0.58 eV in r²SCAN with spin–orbit coupling. HSE06 was made self-consistent on a thin k-mesh, which can widen a narrow gap by about 0.05 eV.", "The sums count the calculated bands' states within 1.2 eV of the band edges, with BoltzTraP2's limit on the Fermi function's argument (fd._FD_XMAX) set to 60. For the second set, our script finds the mean squared velocity at each energy in bins of 0.005 meV, on up to eight randomly shifted k-meshes.", "BoltzTraP2 interpolated the bands from 1,140 k-points that symmetry leaves distinct, and misses further points near the edges by about 1 meV. The crystal's lattice planes lie up to 12.5 Å apart, so each k-point near a band edge was put on a line of 16 across the zone, at right angles to those planes. As a check, the sums were repeated with lines of half as many, and with a Fourier series that is smoother from one line to the next, each time with other random shifts. That changes the given tables of Seebeck coefficients and conductivities by 1% or less, with a coefficient's size taken as at least 86 μV/K and at most 500.", "The undoped crystal's own electrons and holes change the coefficient by 10 μV/K or more up to 10¹⁸ per cm³ at 900 K, and the second set's often at heavier doping and lower temperature too. Those values hang on the gap, and on giving electrons and holes the same relaxation time.", "The undoped values hang on the gap, and the coefficient above all on the assumption that electrons and holes have the same relaxation time. At 600 K they hold only for a perfect crystal, since a real one's defects can outnumber so few carriers. At 300 K so few carriers cross the gap that they aren't given.", "A null Seebeck coefficient at one doping is where the Fermi level would lie over 0.5 eV beyond the gap, which wasn't calculated.", "The remaining notes are on the crystal's structure and ground state.", "At its size, the gap in r²SCAN is typically 20 to 40% too narrow, by our tests, and can be under half the real one."]}, "run_times": {"this_property": ["r²SCAN+SOC single point with band energies, 10 runs (20 atoms, 48 k-points): from 28 s (bands at 5 k-points) to 90 s (bands at 58 k-points) on 16 vCPUs (AMD EPYC), summing to 10 min.", "Gaussian-process model of a hybrid's correction to the bands, 3 runs: 2 s each on 4 vCPUs (AMD EPYC), summing to 6 s.", "HSE06+SOC single point with band energies, 5 runs (20 atoms, 8 k-points, bands at 6 k-points, light settings): 88 to 99 s each on 32 vCPUs (AMD EPYC), summing to 7.8 min.", "r²SCAN+SOC single point with band energies, 14 runs (20 atoms, 48 k-points): from 2.7 min (bands at 59 k-points) to 13 min (bands at 58 k-points) on 16 vCPUs (Intel Xeon), summing to 68 min.", "BoltzTraP2, band interpolation and Boltzmann transport, 3 runs (20 atoms, 11 bands): from 21 s to 48 s (both of those: 1,140 irreducible k-points) on 4 vCPUs, summing to 97 s.", "Together these used 25 vCPU-hours."]}}